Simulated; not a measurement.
{"formula": "Sr2Pt4AlGe3", "space_group": "P-4m2", "property": "Bader charges", "method": {"name": "r²SCAN, with Bader's analysis of the density", "program": "our DFT code", "known_error": "In our tests on over 100 crystals, our DFT code's and VASP's mean charges of an element differed by 0.01 e in the median, and by about 0.3 e at most, in perchlorates, where our DFT code's match a calculation with all the electrons."}, "notes": ["Sites are numbered by element in the order of the structure's list, and are given only where an element's atoms differ by 0.05 e or more.", "A Bader charge is not an oxidation state: in a salt it's usually smaller, and in an alloy it also counts how the atoms share the space.", "Our own script averages the atoms' charges, and gives any maximum of the density on a bond between two like atoms of a non-metal or metalloid to those atoms.", "Electrons between the atoms, as in an electride, count as an atom's unless the density has a maximum there.", "The values leave out spin–orbit coupling."], "values": {"mean_charges_e": {"Sr": 1.42, "Pt": -1.38, "Al": 1.83, "Ge": 0.28}, "charges_of_unlike_sites_e": {"Pt1": -0.83, "Pt2": -0.84, "Pt3": -1.92, "Ge1": 0.23, "Ge2": 0.31}, "mean_basin_volumes_Å3": {"Sr": 17.5, "Pt": 25.9, "Al": 7.8, "Ge": 16.5}}, "structure": {"cell": {"a": 4.349, "c": 10.359}, "sites": [["Sr", "2g", 0, 0.5, 0.2496], ["Pt", "1a", 0, 0, 0], ["Pt", "1b", 0.5, 0.5, 0], ["Pt", "2g", 0, 0.5, 0.6276], ["Al", "1c", 0.5, 0.5, 0.5], ["Ge", "1d", 0, 0, 0.5], ["Ge", "2g", 0, 0.5, 0.8722]], "relaxed_in": "r²SCAN", "starting_structure": "a calculated one from the Alexandria database"}, "ground_state": {"method": "r²SCAN", "program": "our DFT code", "energy_above_hull_meV_per_atom": 42, "magnetic_order": "none"}, "run_times": {"this_property": ["Our DFT code, r²SCAN single point with Bader charges (10 atoms, 432 k-points): 39 s on 4 vCPUs (AMD EPYC)."]}}